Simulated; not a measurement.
{"formula": "YZrCo8B2", "space_group": "Cmmm", "property": "Bader charges", "method": {"name": "r²SCAN, with Bader's analysis of the density", "program": "our DFT code", "known_error": "In our tests on over 100 crystals, our DFT code's and VASP's mean charges of an element differed by 0.01 e in the median, and by about 0.3 e at most, in perchlorates, where our DFT code's match a calculation with all the electrons."}, "notes": ["Sites are numbered by element in the order of the structure's list, and are given only where an element's atoms differ by 0.05 e or more.", "A Bader charge is not an oxidation state: in a salt it's usually smaller, and in an alloy it also counts how the atoms share the space.", "Our own script averages the atoms' charges, and gives any maximum of the density on a bond between two like atoms of a non-metal or metalloid to those atoms.", "Electrons between the atoms, as in an electride, count as an atom's unless the density has a maximum there.", "The remaining notes are on the crystal's structure and ground state.", "r²SCAN puts the magnetic metals Cr, Fe and Co too low in energy beside many of their compounds, so one that has been made can seem unstable, most of all where that element is among its competing phases.", "r²SCAN can give a metal moments that are too large, or that the real one lacks, and can choose the wrong order."], "structure": {"cell": {"a": 5.025, "b": 8.43, "c": 6.802}, "sites": [["Y", "2a", 0, 0, 0], ["Zr", "2d", 0, 0, 0.5], ["Co", "4i", 0, 0.3311, 0], ["Co", "4l", 0, 0.5, 0.2825], ["Co", "8m", 0.25, 0.25, 0.2892], ["B", "4j", 0, 0.3328, 0.5]], "relaxed_in": "r²SCAN", "starting_structure": "a calculated one, made by putting other elements into a structure from the Materials Project or the Crystallography Open Database and relaxing it with the learned potential PET-OMat"}, "values": {"mean_charges_e": {"Y": 1.67, "Zr": 1.67, "Co": -0.29, "B": -0.52}, "charges_of_unlike_sites_e": {"Co1": -0.25, "Co2": -0.28, "Co3": -0.31}, "mean_basin_volumes_Å3": {"Y": 13.9, "Zr": 13.5, "Co": 12.5, "B": 8.2}}, "ground_state": {"method": "r²SCAN", "program": "our DFT code", "energy_above_hull_meV_per_atom": 91, "magnetic_order": "antiferromagnetic"}, "run_times": {"this_property": ["Our DFT code, r²SCAN single point with Bader charges (24 atoms, 336 k-points, spin-polarised): 2.1 min on 16 vCPUs (AMD EPYC)."]}}